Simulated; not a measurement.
{"formula": "Na2Te", "space_group": "Fm-3m", "property": "the gap's shift by zero-point motion and by warming, and its slope", "method": {"name": "the gap with temperature, starting from the crystal as relaxed in r²SCAN+rVV10", "program": "VASP 6.6.1; our DFT code; the learned potential PET-OMAD; the learned potential PET-MAD", "settings": {"functional": "r2SCAN"}, "run_in": "r²SCAN", "by_quantity": ["band gap: r²SCAN+rVV10's gap plus its shift to 300 K, by r²SCAN's harmonic phonons, and in part a learned potential's expansion of a structure that it relaxed and DFT didn't", "slope of the gap with temperature, zero-point shift of the gap: r²SCAN's harmonic phonons, and in part a learned potential's expansion of a structure that it relaxed and DFT didn't"], "in_general": "Second-order perturbation theory (Allen, Heine and Cardona, non-adiabatic) shifts the ground state's band edges by PBEsol's or r²SCAN's harmonic phonons, corrected for long polar waves. Thermal expansion comes from a learned potential, which relaxes the crystal itself, and its effect from the ground state's method. Anharmonicity, spin–orbit coupling and excitons are omitted. PBE's zero-point shifts mostly lie within 25% of measured ones (Miglio and others, 2020), and slopes are usually too gentle. A run that names no functional takes r²SCAN where the tool allows that for the crystal, and otherwise PBEsol. In our tests on 15 crystals, r²SCAN's zero-point shifts were 40% over measured ones at the median. PBEsol's shifts are ABINIT's or Quantum ESPRESSO 7.5's, with our own pseudopotentials. r²SCAN's are VASP's, from displaced supercells. Our scripts join the sums and work out α, the expansion, supercells' force constants and, outside ABINIT, the longest waves."}, "caution": "Some of these results are doubtful; see the notes after them.", "values": {"zero-point_shift_of_the_gap_with_r²SCAN's_phonons_in_meV": -160, "shift_of_the_gap_at_300_K_from_the_static_crystal's_with_r²SCAN's_phonons_in_meV": -372, "change_of_the_gap_with_temperature_near_300_K_with_r²SCAN's_phonons_in_meV/K": -0.967, "change_of_the_gap_with_temperature_near_300_K_at_a_fixed_lattice_with_r²SCAN's_phonons_in_meV/K": -0.725, "zero-point_shift_of_the_gap_at_a_fixed_lattice_with_r²SCAN's_phonons_in_meV": -135, "shift_of_the_gap_at_300_K_at_a_fixed_lattice_with_r²SCAN's_phonons_in_meV": -292, "band_gap_at_300_K_with_r²SCAN's_phonons_in_eV": 2.27, "Fröhlich_coupling_α_of_the_more_strongly_coupled_carrier_with_r²SCAN's_phonons": 3.6}, "structure": {"cell": {"a": 7.239}, "sites": [["Na", "8c", 0.25, 0.25, 0.25], ["Te", "4a", 0, 0, 0]], "relaxed_in": "r²SCAN+rVV10", "starting_structure": "a measured one from the Crystallography Open Database"}, "notes_on_the_results": {"notes": ["The gap with temperature, by the non-adiabatic theory of Allen, Heine and Cardona in VASP, with r²SCAN's electrons and harmonic phonons in the ground state's own cell. Between the ground state's band edges this calculation has a gap of 2.73 eV.", "At a fixed lattice, zero-point motion moves the valence edge (at Γ) by +90 meV and the conduction edge (at Γ) by −45, and so the gap by −135. At 300 K these are +184, −108 and −292 meV.", "For comparison, the long-range field of polar phonons alone would bind a hole by 85 meV (α = 3.6, with ⟨√m⟩² = 2 electron masses), and an electron by 30 meV (α = 1.3, with ⟨√m⟩² = 0.24 electron masses). That is Fröhlich's αħω, with ε∞ = 3.9, ε₀ = 6.6 and a mean polar phonon of 24 meV. The Born charges and ε∞ are by perturbation theory in our DFT code, with r²SCAN.", "The phonons' mean energy is 16 meV. The atoms' root mean square displacements along one axis at 0 and 300 K are, in pm: Na 7.4 and 15.2; Te 4.4 and 12.5.", "The thermal expansion is by the quasi-harmonic approximation to first order, in the learned potential PET-OMAD, on a structure that the potential relaxed and DFT didn't. Put on the ground state's own cell, it changes the volume by +0.85% at 0 K and +2.82% at 300 K. In r²SCAN+rVV10 that moves the gap by −25 and −80 meV, with a slope of −0.241 meV/K near 300 K. A second learned potential, PET-MAD, gives its own expansion, likewise of a structure that it relaxed, by which the gap in r²SCAN+rVV10 moves by −26 and −84 meV, with a slope of −0.252 meV/K. Such potentials' expansions are typically 10 to 20% off measurement.", "In all, the gap lies −160 meV from the static crystal's at 0 K, and −372 meV at 300 K. Near 300 K it changes by −0.967 meV/K: −0.725 by vibrations and −0.241 by expansion. With r²SCAN+rVV10's static gap of 2.64 eV, that leaves 2.27 eV at 300 K.", "The phonons were calculated in one supercell, of 48 atoms and with one wave vector for its electrons, and interpolated to a mesh of 22×22×22, with a correction for longer polar waves. Halving that mesh moves the shifts at 0 and 300 K by 19 and 2 meV, and the slope by 0.10 meV/K. The sum's broadening, of 20 meV, makes the polar phonons' part of the slope a tenth or two too steep. Spin–orbit coupling is left out, which with Te can change an edge and its shift."], "on_the_method": {"caveats": ["A second learned potential, PET-MAD, gives its own expansion, likewise of a structure that it relaxed, by which the gap in r²SCAN+rVV10 moves by −26 and −84 meV, with a slope of −0.252 meV/K. Such potentials' expansions are typically 10 to 20% off measurement."]}}, "run_times": {"this_calculation": ["Our DFT code, r²SCAN single point (3 atoms, 6×6×6 k-mesh): 1 s on 4 vCPUs (AMD EPYC).", "Our DFT code, r²SCAN DFPT permittivity and Born charges with their ground state (3 atoms, 6×6×6 k-mesh, 6×6×6 k-mesh for the field's response in a reduced basis): 22 s on 4 vCPUs (AMD EPYC).", "The learned potential PET-OMAD, relaxation, and quasi-harmonic phonons in supercells (3-atom unit cell): 35 s on 4 vCPUs (AMD EPYC).", "Our DFT code, r²SCAN+rVV10 single point, 7 runs (3 atoms, 432 k-points): 3 s each on 4 vCPUs (AMD EPYC), summing to 21 s.", "Our DFT code, r²SCAN+rVV10 single point with band energies, 7 runs (3 atoms, 5×5×5 k-mesh, bands at 20 k-points): 3 s each on 4 vCPUs (AMD EPYC), summing to 21 s.", "The learned potential PET-MAD, relaxation, and quasi-harmonic phonons in supercells (3-atom unit cell): 35 s on 4 vCPUs (AMD EPYC)."]}}